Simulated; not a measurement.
{"material": "amorphous Sn₆₆Ga₂₃Zr₁₁ oxide", "family": "amorphous oxide semiconductors", "design": {"base": "Sn", "second": "Ga", "second_percent": 23, "third": "Zr", "third_percent": 11, "fourth": null, "fourth_percent": 0}, "nominal_atomic_percent": {"Ga": 7.97, "O": 65.34, "Sn": 22.88, "Zr": 3.81}, "method": "One cell of this glass, which learned potentials quenched from the melt and DFT then relaxed. One cell's values scatter about the glass's. Springs kept the hot anions from pairing. So fast a quench leaves more disorder than a real glass has, and the composition may really crystallise or unmix. VASP then calculated the cells in r²SCAN+rVV10 at one k-point, without spin. A cell counts as relaxed if no force is over 0.15 eV/Å. A learned potential proposes how the ions follow a strain or a field, and directions in which it slides are pinned. That can leave one cell's modulus a fifth too high. The moduli are Voigt's averages, an upper bound. Neighbours are counted within 1.32 times the cation's usual distance to its three nearest anions, and their means are over the cations. The mean bond length averages each kind of bond's median. The formation energy is from the elements' crystals and molecules, whose runs had their own cutoff and k-meshes, with no correction. The electrons' responses are plain r²SCAN's. The spectrum is of independent electrons on a finer mesh, with the empty bands raised by HSE06's shift. Tauc's line is fitted where α is 30,000 to 200,000 per cm, and no gap is given where it ends well below the cells' lowest transitions. The index is at 633 nm, from ε∞ in a finite field, with that spectrum's dispersion.", "check_against_measurements": {"summary": "Against measurements on dense films and bulk glasses of oxides and oxynitrides, this method's mean error, and its root-mean-square error in a change, were: density 1% low and 5% (45 cases); Young's modulus 18% low and 21% (29 cases); index 1% high and 3% (34 cases); dielectric constant κ 3% low and 37% (76 cases); Tauc gap 13% low and 23% (31 cases, and 1 with no value). Over amorphous materials of all sorts, they were 1% high and 2% for 50 bond lengths, and 1% high and 13% for 53 coordination numbers. No formation energy or thermal conductivity was compared.", "properties": {"density": {"bar": "met", "least_change_taken_as_resolved": "12%"}, "Young's modulus": {"bar": "missed, with an error in a change of 21% (23% among films), against a bar of 11% and 64% for predicting no change", "least_change_taken_as_resolved": "26%"}, "refractive index": {"bar": "missed, with an error in a change of 4.1% among films, against a bar of 3.5% and 19% for predicting no change", "least_change_taken_as_resolved": "7%"}, "dielectric constant κ": {"bar": "missed, with an error in a change of 37% (45% among films), against a bar of 15% and 90% for predicting no change", "least_change_taken_as_resolved": "57%"}, "mean bond length": {"bar": "missed, with an error in a change of 2.7% among films, against a bar of 2% and 22% for predicting no change", "least_change_taken_as_resolved": "4%"}, "mean coordination number": {"bar": "missed, with an error in a change of 13% (15% among films), against a bar of 10% and 69% for predicting no change", "least_change_taken_as_resolved": "17%"}}}, "atoms_in_the_cell": {"Ga": 8, "O": 64, "Sn": 23, "Zr": 3}, "density_g_per_cm3": 6.237, "youngs_modulus_gpa": 135.321, "mean_coordination": 5.735, "mean_bond_length_angstrom": 2.044, "formation_energy_ev_per_atom": -1.961, "bulk_modulus_gpa": 114.15, "shear_modulus_gpa": 51.95, "failures": [], "structure_from_the_learned_potential": {"cubic_cell_side_angstrom": 10.79, "positions_angstrom": {"Ga": [[3.301, 10.442, 0.18], [2.621, 6.495, 2.579], [8.864, 10.091, 10.381], [7.708, 10.346, 2.723], [1.252, 9.99, 7.238], [3.948, 4.122, 2.778], [7.919, 6.905, 6.312], [0.613, 9.952, 4.101]], "O": [[7.7, 0.457, 8.259], [9.34, 2.146, 6.216], [5.998, 10.581, 3.372], [1.694, 10.49, 1.181], [2.3, 6.344, 6.211], [10.631, 1.828, 2.216], [3.091, 2.547, 3.311], [10.234, 4.584, 0.769], [0.144, 6.503, 3.986], [7.579, 9.844, 0.904], [0.575, 3.084, 4.505], [7.203, 10.095, 5.981], [0.033, 8.904, 2.707], [2.753, 8.216, 3.254], [3.951, 10.036, 4.775], [1.263, 8.367, 8.244], [1.383, 6.556, 1.196], [5.497, 4.435, 4.166], [8.588, 3.724, 3.866], [8.181, 1.339, 2.748], [6.437, 7.499, 7.359], [4.694, 9.673, 1.156], [4.377, 5.933, 2.264], [3.969, 6.322, 8.933], [7.783, 6.579, 4.505], [8.464, 9.115, 3.766], [1.689, 0.609, 3.793], [1.348, 9.112, 5.57], [6.664, 6.662, 10.332], [4.851, 4.89, 7.025], [2.058, 0.862, 6.865], [9.24, 8.05, 6.737], [2.413, 5.069, 3.68], [3.091, 4.211, 0.862], [5.313, 3.117, 1.783], [6.204, 7.962, 2.287], [10.305, 10.237, 7.815], [7.022, 2.872, 7.392], [2.718, 8.466, 0.005], [9.048, 3.419, 9.131], [3.457, 1.46, 0.683], [1.403, 5.312, 9.0], [9.402, 6.386, 9.49], [5.375, 1.531, 9.624], [7.183, 5.239, 2.069], [4.193, 2.105, 6.009], [10.4, 9.044, 10.393], [7.532, 5.29, 7.16], [5.189, 0.183, 7.272], [4.949, 7.576, 4.562], [3.863, 8.695, 7.137], [10.207, 5.151, 6.438], [6.028, 4.119, 9.692], [1.066, 2.651, 0.113], [6.529, 2.071, 4.75], [5.197, 8.936, 9.466], [2.946, 10.52, 9.129], [10.022, 0.207, 4.848], [8.039, 8.915, 9.219], [9.048, 7.09, 1.441], [3.377, 3.123, 8.84], [7.943, 3.217, 0.649], [8.993, 1.081, 10.341], [2.085, 3.77, 6.33]], "Sn": [[5.964, 5.838, 8.547], [9.342, 7.433, 3.359], [4.481, 3.075, 10.671], [0.928, 5.076, 5.127], [3.738, 1.268, 8.081], [3.121, 8.054, 5.438], [1.323, 4.76, 0.07], [9.872, 2.587, 0.473], [8.986, 3.867, 7.213], [2.249, 2.073, 5.155], [8.921, 0.197, 6.606], [9.672, 2.089, 4.059], [7.132, 3.212, 2.606], [5.559, 0.395, 5.268], [5.769, 3.494, 5.939], [2.9, 4.936, 7.739], [1.849, 1.618, 1.916], [6.213, 8.457, 0.345], [0.961, 8.587, 0.982], [4.659, 9.107, 3.092], [3.222, 8.237, 8.913], [6.067, 6.263, 3.395], [9.988, 8.028, 8.577]], "Zr": [[8.438, 5.612, 0.325], [6.465, 9.465, 7.924], [7.314, 2.202, 9.319]]}}, "structure_relaxed_by_dft": {"cubic_cell_side_angstrom": 10.688, "positions_angstrom": {"Ga": [[3.467, 10.499, 0.2], [2.781, 6.373, 2.068], [8.806, 10.16, 10.136], [7.748, 10.337, 2.76], [1.25, 9.666, 7.091], [3.959, 4.082, 3.035], [8.44, 6.397, 6.009], [0.095, 9.873, 4.059]], "O": [[7.685, 0.222, 8.583], [9.704, 2.557, 6.915], [6.105, 10.33, 3.526], [1.805, 10.437, 1.141], [2.352, 6.253, 5.946], [10.421, 1.698, 2.326], [3.02, 2.473, 3.422], [9.993, 4.593, 0.882], [10.559, 6.192, 3.707], [7.667, 9.944, 0.931], [0.535, 3.186, 4.338], [7.355, 10.367, 6.02], [0.171, 8.687, 2.532], [2.81, 8.075, 2.918], [3.813, 10.01, 4.557], [1.186, 8.093, 8.297], [1.269, 6.519, 0.948], [5.477, 4.546, 4.25], [8.123, 3.673, 4.426], [8.075, 1.461, 2.927], [6.031, 7.289, 7.149], [4.902, 9.774, 1.071], [4.517, 5.794, 2.157], [3.767, 6.202, 8.68], [7.815, 6.734, 4.313], [8.881, 9.264, 3.728], [1.443, 0.522, 3.811], [1.026, 8.883, 5.35], [6.516, 6.484, 10.173], [4.909, 4.545, 6.981], [1.895, 0.759, 6.894], [8.671, 7.953, 6.935], [2.374, 5.084, 3.364], [3.044, 4.558, 0.506], [5.117, 3.157, 1.816], [6.246, 7.928, 2.175], [10.167, 10.028, 7.748], [6.98, 2.33, 7.286], [2.931, 8.312, 0.051], [8.684, 3.694, 9.417], [3.375, 1.599, 0.751], [1.043, 4.702, 8.652], [9.404, 6.068, 9.118], [5.27, 1.513, 9.599], [7.208, 5.072, 2.171], [4.076, 1.861, 6.049], [10.284, 8.995, 10.316], [7.548, 5.033, 6.997], [5.171, 10.5, 7.225], [4.888, 7.602, 4.461], [3.151, 8.861, 6.93], [10.117, 5.465, 6.256], [6.008, 4.068, 9.631], [1.005, 2.697, 0.335], [6.087, 2.14, 4.532], [5.286, 8.762, 9.258], [2.99, 10.388, 9.117], [9.882, 0.587, 5.145], [7.925, 8.604, 9.36], [8.616, 7.054, 1.12], [3.306, 3.025, 8.715], [7.698, 3.017, 0.834], [9.171, 1.251, 10.091], [1.991, 3.71, 6.147]], "Sn": [[5.843, 5.739, 8.363], [9.275, 7.402, 2.937], [4.345, 3.143, 10.561], [0.993, 5.109, 4.876], [3.777, 1.136, 7.955], [2.947, 8.054, 5.121], [1.142, 4.721, 10.677], [9.695, 2.586, 0.696], [9.751, 4.36, 7.882], [2.155, 1.876, 5.203], [8.895, 0.693, 6.938], [9.527, 2.263, 4.162], [6.857, 3.114, 2.774], [5.467, 0.401, 5.308], [6.395, 3.631, 5.887], [2.914, 4.73, 7.54], [1.78, 1.577, 2.021], [6.444, 8.409, 0.218], [1.116, 8.588, 0.835], [4.663, 9.075, 2.936], [3.313, 8.225, 8.792], [6.054, 6.296, 3.367], [9.866, 7.944, 8.567]], "Zr": [[8.04, 5.264, 0.265], [6.716, 9.078, 7.625], [7.198, 2.159, 9.283]]}}, "run_times": ["melt and quench on the learned potential PET-MAD-S 1.6 (with VASP's single points, to correct its pressure), 6 runs (98 to 101 atoms): 2,551 to 4,853 s each on 16 vCPUs (AMD EPYC).", "r²SCAN+rVV10 relaxation in VASP, 6 runs (98 to 101 atoms): 611 to 7,018 s each on 16 vCPUs (AMD EPYC, Intel Xeon).", "r²SCAN response to a field in VASP, 4 runs (101 atoms): 1,303 to 3,707 s each on 16 vCPUs (AMD EPYC, Intel Xeon).", "r²SCAN+rVV10 force constants in VASP, 4 runs (101 atoms): 1,218 to 1,843 s each on 16 vCPUs (AMD EPYC).", "r²SCAN+rVV10 elastic constants in VASP, 6 runs (98 to 101 atoms): 1,957 to 3,435 s each on 16 vCPUs (AMD EPYC, Intel Xeon).", "HSE06 levels in VASP, 4 runs (101 atoms): 210 to 517 s each on 16 vCPUs (AMD EPYC, Intel Xeon).", "r²SCAN optical spectrum in VASP, 4 runs (101 atoms): 1,679 to 2,259 s each on 16 vCPUs (AMD EPYC, Intel Xeon)."]}